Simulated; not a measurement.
{"formula": "K3CeNb2O8", "space_group": "P-3m1", "property": "refractive index and optical absorption", "method": {"name": "r²SCAN+U by independent particles, moved to HSE06's gap, without excitons, local fields, phonons or spin–orbit coupling", "program": "dft", "known_error": "We have no test on magnets, and in our tests on 54 other crystals with direct gaps over 1.2 eV, it missed the refractive index measured below the gap by 3% on average."}, "notes": ["In a magnet one shift for all transitions is crude, and those within an ion's own shell, which colour many such crystals, are missing. r²SCAN+U misplaces the f levels of Ce, so the transitions from or to them are unreliable.", "Spin–orbit coupling, which is left out, splits a partly filled f shell, and may change the gap and this spectrum markedly.", "The onsets share the error of HSE06's gap. We have no test on such magnets, and in our tests on 44 magnetic insulators of 3d metals HSE06 missed the measured gap by 0.7 eV on average.", "The remaining notes are on the crystal's structure and ground state.", "In our tests on UO₂, CeO₂ and CeF₃, the gap in r²SCAN+U was about 1 to 3 eV too narrow (against the measured gaps in Chen and Kaltsoyannis, J. Phys. Chem. C 126, 11426, 2022; Lukens et al., Chemical Science, 2023; and Itoh et al., Journal of Luminescence, 2009).", "r²SCAN+U can choose the wrong magnetic order, or give one to a crystal that really has none."], "caution": "The crystal's structure or ground state is in some doubt; see the notes after the results.", "values": {"refractive_index_at_long_wavelengths": 1.75, "electronic_permittivity": 3.06, "refractive_index_at_589_nm": 1.78, "refractive_index_at_589_nm_by_polarisation": {"across c": 1.75, "along c": 1.82}, "birefringence_at_long_wavelengths": 0.067, "birefringence_at_589_nm": 0.07, "abbe_number": 42, "onset_of_direct_absorption_at_1_per_μm_eV": 6.16, "onset_above_band_gap_eV": 2.84, "onset_of_direct_absorption_at_10_per_μm_eV": 6.85, "direct_absorption_at_589_nm_per_μm": 0, "efficiency_of_an_ideal_solar_cell_0.5_μm_thick_by_direct_absorption_percent": 0.4}, "structure": {"cell": {"a": 6.234, "c": 7.705}, "sites": [["K", "1a", 0, 0, 0], ["K", "2d", "1/3", "2/3", 0.3352], ["Ce", "1b", 0, 0, 0.5], ["Nb", "2d", "1/3", "2/3", 0.7815], ["O", "2d", "1/3", "2/3", 0.0139], ["O", "6i", 0.173, 0.827, 0.6892]], "relaxed_in": "r²SCAN+U (U = 1 eV on Ce)", "starting_structure": "a calculated one, made by putting other elements into a structure from the Materials Project or the Crystallography Open Database and relaxing it with the learned potential PET-OMat"}, "ground_state": {"method": "r²SCAN+U", "program": "dft", "energy_above_hull_meV_per_atom": 44, "magnetic_order": "ferromagnetic", "kind_of_order_is_decided_in_this_method": false}, "notes_on_the_results": {"notes": ["Every transition is moved up by 1.54 eV, which makes the least direct gap 3.32 eV, as in HSE06. That is also its band gap.", "The transition across r²SCAN+U's least direct gap, at Γ, is weak: its Kane energy 2|p|²/m is 0.01 eV, as a mean over polarisations (0.02 across c and 0.00 along c). That is summed over the 2 transitions within about 0.03 eV of the lowest. No transition at that point up to 3.0 eV higher has a mean Kane energy of 1 eV.", "Direct absorption that is under 1 per μm, but can still matter in a thick piece, begins at the least direct gap of 3.32 eV.", "Some polarisation reaches 1 per μm at 5.96 eV, and at 6.60 eV all of them do, a spread of 0.64 eV. By axis, it is first reached at 5.96 eV across c and 6.49 eV along c. In between, the strongest absorption falls back to 0.64 per μm, at 6.47 eV.", "Up to 10 eV, the mean ε₂, smoothed by 0.1 eV, has peaks of 4.4 at 7.5 eV and 5.1 at 9.3 eV.", "The remaining notes are on the crystal's structure and ground state.", "The magnetic order is undecided, since the lowest states are too close to rank with confidence."]}, "run_times": {"this_property": ["HSE06 single point with band energies (14 atoms, 36 k-points, bands at 3 k-points, spin-polarised): 1.8 min on 16 vCPUs (Intel Xeon).", "r²SCAN+U single point with independent-particle optics, 2 runs (14 atoms, 144 k-points, spin-polarised): 2.5 min (1 k-point for the optics, 45 empty bands) and 50 min (74 empty bands, k·p interpolation between the k-points) on 4 vCPUs (Intel Xeon).", "Together these used 4.0 vCPU-hours."]}}